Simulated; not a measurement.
{"formula": "NiRhSe6", "space_group": "P-1", "property": "refractive index and optical absorption", "method": {"name": "r²SCAN by independent particles, moved to HSE06's gap, without excitons, local fields, phonons or spin–orbit coupling", "program": "dft", "known_error": "We have no test on magnets, and in our tests on 54 other crystals with direct gaps over 1.2 eV, it missed the refractive index measured below the gap by 3% on average."}, "notes": ["The onsets share the error of HSE06's gap. We have no test on such magnets, and in our tests on 44 magnetic insulators of 3d metals HSE06 missed the measured gap by 0.7 eV on average.", "The remaining notes are on the crystal's structure and ground state.", "r²SCAN can choose the wrong magnetic order, or give one to a crystal that really has none."], "caution": "Some of these results are doubtful; see the notes after them.", "values": {"refractive_index_at_long_wavelengths": 3.68, "electronic_permittivity": 13.5, "refractive_index_at_589_nm": 4.27, "refractive_index_at_589_nm_by_polarisation": {"at 41° from c": 3.45, "at 29° from a": 4.55, "at 35° from b": 4.73}, "birefringence_at_long_wavelengths": 0.674, "birefringence_at_589_nm": 1.289, "abbe_number": null, "onset_of_direct_absorption_at_1_per_μm_eV": 1.14, "onset_above_band_gap_eV": 0.02, "onset_of_direct_absorption_at_10_per_μm_eV": 1.17, "direct_absorption_at_589_nm_per_μm": 22, "efficiency_of_an_ideal_solar_cell_0.5_μm_thick_by_direct_absorption_percent": 32.9}, "structure": {"cell": {"a": 5.79, "b": 5.815, "c": 5.981, "alpha": 100.57, "beta": 110.82, "gamma": 91.37}, "sites": [["Ni", "1a", 0, 0, 0], ["Rh", "1e", 0.5, 0.5, 0], ["Se", "2i", 0.0643, 0.3411, 0.8799], ["Se", "2i", 0.3215, 0.8622, 0.8794], ["Se", "2i", 0.4433, 0.3425, 0.5658]], "relaxed_in": "r²SCAN", "starting_structure": "a calculated one from the Alexandria database"}, "ground_state": {"method": "r²SCAN", "program": "dft", "energy_above_hull_meV_per_atom": 83, "magnetic_order": "antiferromagnetic"}, "notes_on_the_results": {"notes": ["Every transition is moved up by 0.64 eV, which makes the least direct gap 1.14 eV, as in HSE06. That is also its band gap, to within 0.02 eV.", "The transition across r²SCAN's least direct gap is weak: its Kane energy 2|p|²/m is 0.18 eV, as a mean over polarisations. The first transition at that point whose mean Kane energy is 1 eV or more lies 1.51 eV higher. But absorption is strong just above that gap, so the transition across the least direct gap doesn't describe the edge.", "Up to 8 eV, the mean ε₂, smoothed by 0.1 eV, has peaks of 8.5 at 1.3 eV and 16 at 2.8 eV.", "Light of 589 nm lies above the direct gap, so the index there is the real part of a complex one, which we haven't tested and which can change fast with the wavelength. The mean index rises by 0.1561 from 656 to 486 nm, for an Abbe number of 20.9, which doesn't count, since the crystal absorbs at or near those wavelengths.", "Sunlight (AM1.5G) offers 43.8 mA/cm² above the band gap of 1.12 eV, of which a film 500 nm thick on a mirror, with no reflection at its front, absorbs 43.1. With only the radiative loss of a perfect absorber with that gap, a film's efficiency would be 32.9%. That is as uncertain as the absorption near the edge.", "The shift exceeds the gap that it corrects, so the strength of the absorption near the edge is uncertain. Where that absorption is strong, the index is uncertain too, even at long wavelengths. In a magnet one shift for all transitions is crude, and those within an ion's own shell, which colour many such crystals, are missing.", "The remaining notes are on the crystal's structure and ground state.", "In r²SCAN, a gap as narrow as this crystal's is often half the real one, or less."]}, "run_times": {"this_property": ["HSE06 single point with band energies (16 atoms, 24 k-points, bands at 8 k-points, spin-polarised): 78 s on 16 vCPUs (AMD EPYC).", "r²SCAN single point with independent-particle optics (16 atoms, 270 k-points, 220 bands, k·p interpolation between the k-points, spin-polarised): 3.2 min on 16 vCPUs (AMD EPYC).", "r²SCAN single point with independent-particle optics (16 atoms, 270 k-points, 1 k-point for the optics, 41 empty bands, spin-polarised): 3.7 min on 16 vCPUs (AMD EPYC).", "Together these used 2.2 vCPU-hours."]}}